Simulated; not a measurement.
{"series": "Core levels of the products of the adsorption of the compounds MBr3 on bare Cu(111)", "what_changes": "the central atom M", "about": "These values are gathered from the members' own records, and the series may have further members that aren't given here. A pair of members is compared in the methods that have both. The methods disagree on it if two put it in opposite orders, each by more than any stated margin, and it's otherwise too close to tell if one is within that margin. Signs are counted likewise. A percentage is null where the mean size is within the margin. Agreement between methods doesn't show that they're right.", "quantities": [{"quantity": "shift of the named atom's line from the free molecule's, in eV", "methods_and_checks": ["Plane-wave PAW DFT in VASP 6.6.1, as the difference of total energies with and without a core hole, corrected on a surface for the hole's periodic images. Each functional takes the same structure, which r²SCAN+rVV10 in our DFT code relaxed, mostly from a learned potential's proposal. Each element's binding energies are tied to one measured line, so the functionals' agreement on their size shows little, and it's their changes between members that test them. The runs have a frozen core, and on our test molecules r²SCAN's 2p shifts of Al, Si, P and S were on average 6 to 7% larger than all-electron PySCF's, by up to 0.6 eV, and some metals' were off by as large a share or more. A small shift whose initial- and final-state parts nearly cancel can be off by a larger one. A member with unlike atoms of an element gives the sort that its note names. Unless the quantity names an element, that atom can be of another element from one member to the next, as the one that binds comes first. Outside metals each face has its own zero, its vacuum level, so a change of binding energy between faces includes that of their potentials, and spectra wouldn't show it as it stands. Members can differ in their site and coverage, and their own records have the known errors."], "members": [{"member": "BBr3", "note": "1s of B in BBr2, bonded to 2 Br, and to 3 Cu of the surface; counted from free BBr3's B bonded to 3 Br; its sort is unchecked against measurements", "r²SCAN": -4.45, "RPBE": -4.31, "PBEsol": -4.01}, {"member": "GaBr3", "note": "2p3/2 of Ga in BrGa, bonded to Br, and to 3 Cu of the surface; counted from free GaBr3's Ga bonded to 3 Br; its sort is unchecked against measurements", "r²SCAN": -4.04, "RPBE": -3.96, "PBEsol": -3.75}, {"member": "SbBr3", "note": "3d5/2 of Sb, bonded to 3 Cu of the surface; counted from free SbBr3's Sb bonded to 3 Br; its sort is unchecked against measurements", "r²SCAN": -5.47, "RPBE": -5.34, "PBEsol": -5.06}], "agreement": {"margin": 0.1, "all methods": {"on_each_member's_sign": {"agree": 3, "disagree": 0}, "on_each_pair's_order": {"agree": 3, "disagree": 0}}, "RPBE against r²SCAN": {"on_each_member's_sign": {"agree": 3, "disagree": 0}, "on_each_pair's_order": {"agree": 3, "disagree": 0}, "mean_difference": 0.117, "mean_absolute_difference_as_percent_of_the_mean_size": 2.5, "mean_absolute_difference_in_changes_between_members_as_percent_of_their_mean_size": 4.2}, "PBEsol against r²SCAN": {"on_each_member's_sign": {"agree": 3, "disagree": 0}, "on_each_pair's_order": {"agree": 3, "disagree": 0}, "mean_difference": 0.38, "mean_absolute_difference_as_percent_of_the_mean_size": 8.2, "mean_absolute_difference_in_changes_between_members_as_percent_of_their_mean_size": 10.5}}}, {"quantity": "Br 3d5/2 binding energy from the Fermi level, in eV", "methods_and_checks": ["Plane-wave PAW DFT in VASP 6.6.1, as the difference of total energies with and without a core hole, corrected on a surface for the hole's periodic images. Each functional takes the same structure, which r²SCAN+rVV10 in our DFT code relaxed, mostly from a learned potential's proposal. Each element's binding energies are tied to one measured line, so the functionals' agreement on their size shows little, and it's their changes between members that test them. The runs have a frozen core, and on our test molecules r²SCAN's 2p shifts of Al, Si, P and S were on average 6 to 7% larger than all-electron PySCF's, by up to 0.6 eV, and some metals' were off by as large a share or more. A small shift whose initial- and final-state parts nearly cancel can be off by a larger one. A member with unlike atoms of an element gives the sort that its note names. Unless the quantity names an element, that atom can be of another element from one member to the next, as the one that binds comes first. Outside metals each face has its own zero, its vacuum level, so a change of binding energy between faces includes that of their potentials, and spectra wouldn't show it as it stands. Members can differ in their site and coverage, and their own records have the known errors."], "members": [{"member": "BBr3", "note": "3d5/2 of Br, bonded to 3 Cu of the surface; its sort is unchecked against measurements", "r²SCAN": 68.68, "RPBE": 68.78, "PBEsol": 68.75}, {"member": "GaBr3", "note": "3d5/2 of Br, bonded to 3 Cu of the surface; its sort is unchecked against measurements", "r²SCAN": 68.67, "RPBE": 68.79, "PBEsol": 68.75}, {"member": "SbBr3", "note": "3d5/2 of Br, bonded to 3 Cu of the surface; its sort is unchecked against measurements", "r²SCAN": 68.67, "RPBE": 68.79, "PBEsol": 68.76}], "agreement": {"margin": 0.1, "all methods": {"on_each_member's_sign": {"agree": 3, "disagree": 0}, "on_each_pair's_order": {"agree": 0, "disagree": 0, "too_close_to_tell": 3}}, "RPBE against r²SCAN": {"on_each_member's_sign": {"agree": 3, "disagree": 0}, "on_each_pair's_order": {"agree": 0, "disagree": 0, "too_close_to_tell": 3}, "mean_difference": 0.113, "mean_absolute_difference_as_percent_of_the_mean_size": 0.2, "mean_absolute_difference_in_changes_between_members_as_percent_of_their_mean_size": null}, "PBEsol against r²SCAN": {"on_each_member's_sign": {"agree": 3, "disagree": 0}, "on_each_pair's_order": {"agree": 0, "disagree": 0, "too_close_to_tell": 3}, "mean_difference": 0.08, "mean_absolute_difference_as_percent_of_the_mean_size": 0.1, "mean_absolute_difference_in_changes_between_members_as_percent_of_their_mean_size": null}}}, {"quantity": "shift from the substrate's own line, of a surface atom that the species has changed, in eV", "methods_and_checks": ["Plane-wave PAW DFT in VASP 6.6.1, as the difference of total energies with and without a core hole, corrected on a surface for the hole's periodic images. Each functional takes the same structure, which r²SCAN+rVV10 in our DFT code relaxed, mostly from a learned potential's proposal. Each element's binding energies are tied to one measured line, so the functionals' agreement on their size shows little, and it's their changes between members that test them. The runs have a frozen core, and on our test molecules r²SCAN's 2p shifts of Al, Si, P and S were on average 6 to 7% larger than all-electron PySCF's, by up to 0.6 eV, and some metals' were off by as large a share or more. A small shift whose initial- and final-state parts nearly cancel can be off by a larger one. A member with unlike atoms of an element gives the sort that its note names. Unless the quantity names an element, that atom can be of another element from one member to the next, as the one that binds comes first. Outside metals each face has its own zero, its vacuum level, so a change of binding energy between faces includes that of their potentials, and spectra wouldn't show it as it stands. Members can differ in their site and coverage, and their own records have the known errors."], "members": [{"member": "BBr3", "note": "2p3/2 of surface Cu bonded to 9 Cu, and to B of the species; its sort is unchecked against measurements", "r²SCAN": 0.03, "RPBE": 0.02, "PBEsol": 0.03}, {"member": "GaBr3", "note": "2p3/2 of surface Cu bonded to 9 Cu, and to Ga of the species; its sort is unchecked against measurements", "r²SCAN": 0.14, "RPBE": 0.14, "PBEsol": 0.13}, {"member": "SbBr3", "note": "2p3/2 of surface Cu bonded to 9 Cu, and to Br of the species; its sort is unchecked against measurements", "r²SCAN": -0.17, "RPBE": -0.18, "PBEsol": -0.18}], "agreement": {"margin": 0.1, "all methods": {"on_each_member's_sign": {"agree": 2, "disagree": 0, "too_close_to_tell": 1}, "on_each_pair's_order": {"agree": 2, "disagree": 0, "too_close_to_tell": 1}}, "RPBE against r²SCAN": {"on_each_member's_sign": {"agree": 2, "disagree": 0, "too_close_to_tell": 1}, "on_each_pair's_order": {"agree": 3, "disagree": 0}, "mean_difference": -0.00667, "mean_absolute_difference_as_percent_of_the_mean_size": 5.9, "mean_absolute_difference_in_changes_between_members_as_percent_of_their_mean_size": 3.2}, "PBEsol against r²SCAN": {"on_each_member's_sign": {"agree": 2, "disagree": 0, "too_close_to_tell": 1}, "on_each_pair's_order": {"agree": 2, "disagree": 0, "too_close_to_tell": 1}, "mean_difference": -0.00667, "mean_absolute_difference_as_percent_of_the_mean_size": 5.9, "mean_absolute_difference_in_changes_between_members_as_percent_of_their_mean_size": 3.2}}}]}